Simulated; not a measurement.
{"formula": "CoF3", "space_group": "C222", "property": "magnetic ordering temperature, exchange couplings and magnons", "method": {"name": "r²SCAN+U (U = 2.3 eV on Co) fit to collinear orders' energies, with a classical Monte Carlo", "program": "The DFT code and UppASD 6.0.2", "known_error": "On oxides and fluorides with a U it was mostly too low, and came within a quarter of the measured ordering temperature for 7 of 9 in our first test but only 1 of 11 in a second, where it gave 0.1 to 2 times the measured one, and it was far too high for a ferromagnetic iodide."}, "notes": ["The couplings are from the energies of collinear orders, with the relaxed crystal held. 23 runs were made, in cells of up to 64 atoms. The k-meshes have 18 to 27 points.", "The magnons are from linear spin-wave theory without anisotropy.", "The Curie–Weiss temperature is much rougher than an ordering temperature, and can have the wrong sign where couplings compete.", "A coupling's neighbours are the number of such pairs that an atom of its first site has, on average.", "With the same couplings, quantum spins S would have mean-field and Curie–Weiss temperatures (S + 1)/S times as large as these classical ones.", "With a U the couplings and magnons may still be too strong. Classical spins order too low, which can hide that in the temperature.", "An element's sites are numbered as they come in the structure.", "The remaining notes are on the crystal's structure and ground state.", "In our tests on five chlorides and bromides, the gap in r²SCAN with a U was up to 1.5 eV too narrow. We have tested no fluoride, whose gap may be several eV too narrow.", "r²SCAN+U can choose the wrong magnetic order, or give one to a crystal that really has none.", "With a U, an order of the d orbitals can distort a crystal far more than it really does."], "caution": "Some of these results are doubtful; see the notes after them.", "structure": {"cell": {"a": 7.595, "b": 15.191, "c": 3.82}, "sites": [["Co", "4g", 0, 0.1246, 0], ["Co", "4g", 0, 0.375, 0], ["F", "2a", 0, 0, 0], ["F", "2b", 0, 0.5, 0], ["F", "4g", 0, 0.2451, 0], ["F", "4h", 0, 0.1204, 0.5], ["F", "4h", 0, 0.3718, 0.5], ["F", "8l", 0.2447, 0.3743, 0.9927]], "relaxed_in": "r²SCAN+U (U = 2.3 eV on Co)", "starting_structure": "a calculated one from the Materials Project"}, "values": {"neel_temperature_K": 597, "mean_field_temperature_K": 845, "curie_weiss_temperature_K": -906, "model_keeps_the_order": true, "magnon_bandwidth_meV": 111, "fastest_magnon_speed_km_per_s": 37, "mean_spins_with_what_they_induce_μB": {"Co1": 4.0, "Co2": 4.0}, "chief_couplings": [{"pair": "Co1–Co1", "distance_Å": 3.79, "neighbours": 1, "spins": "opposed", "J_meV": -39.7}, {"pair": "Co1–Co1", "distance_Å": 3.82, "neighbours": 2, "spins": "opposed", "J_meV": -35.9}, {"pair": "Co1–Co2", "distance_Å": 3.8, "neighbours": 1, "spins": "opposed", "J_meV": -38.1}, {"pair": "Co1–Co2", "distance_Å": 3.8, "neighbours": 2, "spins": "opposed", "J_meV": -37.5}, {"pair": "Co1–Co2", "distance_Å": 5.37, "neighbours": 2, "spins": "parallel", "J_meV": -0.9}, {"pair": "Co1–Co2", "distance_Å": 5.39, "neighbours": 2, "spins": "parallel", "J_meV": -1.8}, {"pair": "Co1–Co2", "distance_Å": 6.59, "neighbours": 2, "spins": "opposed", "J_meV": 2.3}, {"pair": "Co1–Co2", "distance_Å": 6.59, "neighbours": 2, "spins": "opposed", "J_meV": -2.2}, {"pair": "Co2–Co2", "distance_Å": 3.8, "neighbours": 1, "spins": "opposed", "J_meV": -41.4}, {"pair": "Co2–Co2", "distance_Å": 3.82, "neighbours": 2, "spins": "opposed", "J_meV": -36.9}, {"pair": "Co2–Co2", "distance_Å": 5.39, "neighbours": 2, "spins": "parallel", "J_meV": -2.5}]}, "measured": ["Measured on CoF3 (R-3c): Néel temperature 460 K.", "Measured on CoF3 (perovskite): Néel temperature 460 K."], "ground_state": {"method": "r²SCAN+U", "program": "dft", "energy_above_hull_meV_per_atom": 23, "magnetic_order": "antiferromagnetic"}, "notes_on_the_results": {"notes": ["They are fitted to E = −Σ J e·e over pairs of unit vectors, so a positive J favours parallel spins. There are 16 couplings, out to 6.6 Å, which take in those of longer bonds. Of the couplings, 5 are too small to tell from none, and taken as none. The fit has no separate term for 2 bonds within that reach, the shortest at 6.59 Å, so their couplings are either missing or taken in by others. The fit misses the energies by 1.2 meV per spin, where those energies span 230 meV per spin. With only 7 of the couplings it misses by 2.9, so the others may be standing in for something else, and the results are rough.", "All of one atom's couplings add up to: Co1 +219, Co2 +218 meV. In such a sum each counts as positive where it favours this order. In the model, parallel spins lie 226 meV per spin above this order, with the structure held.", "In the model this order is stable against every small turn, so no spiral, canting or other order lies lower.", "The remaining notes are on the crystal's structure and ground state.", "The crystal's structure is within 0.1 Å of space group Cmmm.", "The crystal's relaxation began in space group Cmmm with 16 atoms in the primitive cell, and didn't keep that symmetry.", "The crystal lies 23 meV per atom above another structure of this formula, in space group C2/c."]}, "run_times": {"this_property": ["r²SCAN+U single point, 7 runs (32 atoms, 3×3×3 k-mesh, spin-polarised): 42 s to 1.8 min each on 4 vCPUs (Intel Xeon), summing to 9.1 min.", "r²SCAN+U single point, 16 runs (spin-polarised): from 31 s (32 atoms, 3×3×3 k-mesh) to 7.0 min (64 atoms, 18 k-points) on 16 vCPUs, summing to 24 min.", "UppASD, classical Heisenberg Monte Carlo temperature scan with the model's ground state and spin waves (8 spins and 60 couplings per cell, supercells of some thousands of spins): 28 s on 16 vCPUs (AMD EPYC).", "Together these used 7.0 vCPU-hours."]}}